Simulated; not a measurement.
{"formula": "SrCa4Au2", "space_group": "P2_1/m", "property": "relaxed structure and formation energy", "method": {"name": "r²SCAN", "program": "our DFT code", "known_error": "On alloys and other crystals with few anions or none in our tests, it missed measured formation enthalpies by 0.05 eV per atom and volumes by 1.5% on average. Its competing phases and elements may have used any of our builds. Put on one zero, their energies agreed within 0.13 meV per atom in nine of ten, but about one magnetic run in fifty ended in another state."}, "notes": ["A learned potential took the relaxation's first steps, and DFT finished it. No distortion of lower symmetry was looked for, except any that an order of spins or orbitals brings, so the crystal may be unstable against one.", "The values with spin–orbit coupling rest on a further run, with no atom moved. All the others leave it out. In our tests on six compounds, our DFT code and VASP differed by 0.01 eV per atom on average in the coupling's effect on the formation energy.", "The hull is built from a list of measured and predicted phases of these elements, in the same method. Most of those were relaxed by a learned potential and then loosely by DFT, which in a few left the potential's cell as it was.", "In our tests the cohesive energies of 22 transition metals missed by 0.4 eV per atom on average, and a compound carries its elements' errors in proportion.", "The states at the Fermi level are averaged over about 0.1 eV.", "A label such as Ca1 counts that element's sites, in the structure's order.", "The formation energy is relative to fcc Sr (ferromagnetic in r²SCAN, unlike the real metal; the moments lower that metal by about 8 meV per Sr atom), fcc Ca and fcc Au.", "Our list of phases has no other structure of this formula, so none was compared."], "values": {"formation_energy_eV_per_atom": -0.509, "energy_above_hull_meV_per_atom": 51, "cohesive_energy_eV_per_atom": 2.93, "band_gap_eV": 0.0, "states_at_fermi_level_per_eV_per_atom": 0.83, "unenhanced_sommerfeld_coefficient_mJ_per_K2_per_mol_of_atoms": 1.95, "density_g_per_cm3": 4.66, "volume_Å3_per_atom": 32.69, "magnetic_order": "none", "formation_energy_with_spin_orbit_eV_per_atom": -0.522, "band_gap_with_spin_orbit_eV": 0.0, "states_at_fermi_level_with_spin_orbit_per_eV_per_atom": 0.79, "dimensions_of_bonding": 3, "is_polar": false, "nearest_neighbours_Å": {"Ca–Au": 2.99, "Sr–Au": 3.21}, "neighbours": {"Sr": "4 Au (1 at 3.21, 2 at 3.58 and 1 at 4.02 Å) and 6 Ca at 3.74 to 3.99 Å", "Ca1": "4 Au (1 at 2.99, 1 at 3.08 and 2 at 3.49 Å, the nearest two 103° apart), 4 Ca (2 at 3.57 and 2 at 3.60 Å) and 1 Sr at 3.74 Å", "Ca2": "2 Au at 3.09 and 3.15 Å (124° apart), 1 Sr at 3.83 Å and 9 Ca at 3.96 to 4.15 Å", "Ca3": "4 Au (1 at 3.08, 2 at 3.17 and 1 at 3.18 Å), 5 Ca at 3.38 to 3.68 Å and 2 Sr at 3.91 and 3.99 Å", "Au1": "8 Ca at 3.08 to 3.49 Å and 1 Sr at 3.21 Å", "Au2": "6 Ca at 2.99 to 3.17 Å and 3 Sr (2 at 3.58 and 1 at 4.02 Å)"}, "lowest_mixture_of_other_formulas": [{"formula": "Ca5Au2", "space_group": "C2/c", "share_of_atoms": 0.8, "formation_energy_eV_per_atom": -0.573, "structure_is_from": "the Materials Project"}, {"formula": "Sr5Au2", "space_group": "C2/c", "share_of_atoms": 0.2, "formation_energy_eV_per_atom": -0.513, "structure_is_by_analogy": true}], "energy_above_that_mixture_meV_per_atom": 51}, "structure": {"cell": {"a": 8.197, "b": 6.761, "c": 8.941, "beta": 112.54}, "sites": [["Sr", "2e", 0.0048, 0.25, 0.3433], ["Ca", "2e", 0.3381, 0.25, 0.7688], ["Ca", "2e", 0.6182, 0.25, 0.4835], ["Ca", "4f", 0.243, 0.0003, 0.0772], ["Au", "2e", 0.5882, 0.25, 0.1283], ["Au", "2e", 0.98, 0.25, 0.784]], "relaxed_in": "r²SCAN", "before_relaxation": {"source": "a calculated one from the Alexandria database", "space_group": "P2_1/m", "cell": {"a": 8.29, "b": 6.763, "c": 8.862, "beta": 112.21}, "sites": [["Sr", "2e", 0.0017, 0.25, 0.3459], ["Ca", "2e", 0.3427, 0.25, 0.7668], ["Ca", "2e", 0.6143, 0.25, 0.4837], ["Ca", "4f", 0.2412, 0.0006, 0.0789], ["Au", "2e", 0.5874, 0.25, 0.1284], ["Au", "2e", 0.9811, 0.25, 0.7759]]}}, "notes_on_the_results": {"notes": ["No lower state came from starting with parallel or opposed spins."]}, "run_times": {"relaxation_and_ground_state": ["The learned potential PET-MAD, first guess at the structure, which DFT may not use (14 atoms): 10 s on 4 vCPUs (Intel Xeon).", "Our DFT code, r²SCAN single point, 2 runs (14 atoms): 23 s (72 k-points, light settings) and 85 s (24 k-points, spin-polarised) on 4 vCPUs (Intel Xeon).", "Our DFT code, r²SCAN single point, 9 runs (14 atoms): from 12 s to 64 s (both of those: 72 k-points, spin-polarised, light settings) on 16 vCPUs, summing to 3.9 min.", "Our DFT code, r²SCAN relaxation (14 atoms, 90 k-points, 5 steps): 21 s on 16 vCPUs (Intel Xeon).", "Our DFT code, r²SCAN single point with band energies (14 atoms, 100 k-points, bands at 171 k-points): 23 s on 16 vCPUs (AMD EPYC).", "Our DFT code, r²SCAN single point with density of states (14 atoms, 48 k-points, 384-point k-mesh for the density of states): 11 s on 16 vCPUs (AMD EPYC).", "Our DFT code, r²SCAN+SOC single point with density of states (14 atoms, 48 k-points, 384-point k-mesh for the density of states): 70 s on 16 vCPUs (AMD EPYC).", "Together these used 1.7 vCPU-hours."]}}